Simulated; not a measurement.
{"formula": "Zr5PdZn4", "space_group": "P4/mmm", "property": "magnetic ground state among collinear orders", "method": {"name": "r²SCAN", "program": "dft", "known_error": "On metals with no moment on V to Ni or in an f shell in our tests, it told rightly whether a magnet has a net moment or is an antiferromagnet in 4 of 7, gave moments to 7 of 18 that have no magnetic order, and made weak magnets' moments several times too large. Its competing phases and elements may have used any of our builds. Put on one zero, their energies agreed within 0.13 meV per atom in nine of ten, but about one magnetic run in fifty ended in another state."}, "notes": ["The moments are spins alone, and a site's is that within a sphere whose radius is about 0.4 of its atom's shortest bond.", "A label such as Zr3 counts that element's sites, in the structure's order.", "The polarisation is averaged over about 0.1 eV."], "caution": "Some of these results are doubtful; see the notes after them.", "structure": {"cell": {"a": 3.325, "c": 16.648}, "sites": [["Zr", "1a", 0, 0, 0], ["Zr", "2g", 0, 0, 0.1994], ["Zr", "2g", 0, 0, 0.3992], ["Pd", "1d", 0.5, 0.5, 0.5], ["Zn", "2h", 0.5, 0.5, 0.0997], ["Zn", "2h", 0.5, 0.5, 0.2989]], "relaxed_in": "r²SCAN", "starting_structure": "a calculated one from the Alexandria database"}, "values": {"magnetic_order": "ferromagnetic", "kind_of_order_is_decided_in_this_method": false, "net_moment_μB_per_formula_unit": 0.8, "magnetisation_T": 0.051, "site_moments_μB": {"Zr3": 0.22, "Pd": 0.11}, "spin_polarisation_at_fermi_level_percent": 2, "list_of_orders": [{"order": "spins opposed in none of the Zr3–Zr3 pairs at 3.33 Å and all at 13.29 Å", "energy_meV_per_magnetic_atom": -0.4}, {"order": "parallel spins", "energy_meV_per_magnetic_atom": 0}, {"order": "spins opposed in half of the Zr3–Zr3 pairs at 3.33 Å and none at 13.29 Å", "energy_meV_per_magnetic_atom": 5.1}, {"order": "spins opposed in half of the Zr3–Zr3 pairs at 3.33 Å and all at 13.29 Å", "energy_meV_per_magnetic_atom": 5.3}]}, "ground_state": {"method": "r²SCAN", "program": "dft", "energy_above_hull_meV_per_atom": 27}, "notes_on_the_results": {"notes": ["By their coarse meshes of k-points, the list's energies can be several meV off.", "The magnetic order is undecided, since the lowest states are too close to rank with confidence. One of them has opposed spins and no net moment, and the values are for another. DFT often gives a metal weak moments that the real one lacks, so this one's may not be real.", "This is the lowest state found from 13 collinear starts. The list's distances and energies, per magnetic atom, are from rougher runs with fewer k-points, on the structure relaxed from parallel spins. With the full k-points, and relaxed only where that promised a gain, the best other state lies 0.4 meV per magnetic atom higher. The list leaves out the state without moments, which lies at +10.4. The atoms that count as magnetic here are 2/5 of the Zr."]}}